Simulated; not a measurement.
{"title": "First ligand exchange, on β-Si₃N₄(0001) with 6.0 NH₂ and 6.0 NH per nm²: Mg(EtCp)₂ binds at N–H and loses EtCp as EtCpH", "sort": "first ligand exchange", "process": "Steps of this sort occur in a precursor's half-cycle of atomic layer deposition. These molecules and this surface are one of many combinations that were calculated for comparison, and need not be a working process.", "equation": "N–H* + Mg(EtCp)₂ → N–Mg(EtCp)* + EtCpH", "notation": "A star marks what is bound to the surface. EtCp is ethylcyclopentadienyl.", "surface": "β-Si₃N₄(0001) with 6.0 NH₂ and 6.0 NH per nm²", "molecules": ["Mg(EtCp)₂, bis(ethylcyclopentadienyl)magnesium", "EtCpH, 1-ethylcyclopentadiene"], "series": [{"series": "on several surfaces: Mg(EtCp)₂ binds at X–H and loses EtCp as EtCpH", "what_changes": "the surface", "here": "β-Si₃N₄(0001) with 6.0 NH₂ and 6.0 NH per nm²"}, {"series": "on β-Si₃N₄(0001) with 6.0 NH₂ and 6.0 NH per nm²: M(EtCp)₂ binds at N–H and loses EtCp as EtCpH", "what_changes": "the central atom M", "here": "Mg"}, {"series": "on β-Si₃N₄(0001) with 6.0 NH₂ and 6.0 NH per nm²: MgL₂ binds at N–H and loses L as HL", "what_changes": "the ligand L", "here": "EtCp"}], "method": {"slab": "The slab was cut from the bulk crystal, with five atomic planes. Its lowest layers are held at the bulk's places, and their cut bonds are capped with H. Its top was annealed with the learned potential PET-MAD-S 1.6, and r²SCAN+rVV10 then chose among several forms. The cell has r²SCAN+rVV10's own lattice constants. The crystal's own narrow channels run straight through the slab, to its held back. For this record DFT relaxed all but the 60 held atoms of the slab's 159 (Si₄₅N₆₉H₄₅), in a periodic cell of 13.16 by 13.16 Å at 120° (1.50 nm²) that is 27.5 Å high. Any DFT that went into making the slab beforehand, as for its lattice constants, was done in our DFT code, another plane-wave PAW code.", "dft": "Plane-wave PAW DFT in VASP 6.6.1, with a cutoff of 500 eV, the Γ point alone, Gaussian smearing of 0.01 eV and a dipole correction. Each gas is one molecule in a box, at the same cutoff. The PAW datasets are VASP's C_GW_new, H_GW, Mg, N_GW_new and Si, whose projectors are applied in real space on slabs. Structures were converged on r²SCAN+rVV10's own forces, to 0.03 eV/Å unless a doubt says otherwise, by our optimiser, in which a learned potential only chooses the next point. Each energy is then a single point from a fresh start, with its total moment held at a whole number. Where a closed shell on a slab had orbitals that polarise easily, or a narrow gap, a start with opposed moments was tried too, and a triplet if that won, if the gap was narrow or, in r²SCAN+rVV10, if one atom had filled and empty levels close together. A molecule with a small gap was tried at other total moments. Other methods began from r²SCAN+rVV10's moments, and on a slab kept an open shell's total. The lowest state is given, and that search can miss a lower one. The values in HSE06-D3(BJ), rev-vdW-DF2 and RPBE are such single points on r²SCAN+rVV10's structures, and not those methods' own minima or saddles. RPBE has no dispersion term, so can put a state that dispersion binds, as it does a large adsorbed molecule, far too high. Short launches in RPBE start each run, seed its spins, and print the charges of r²SCAN+rVV10's orbitals, which they then hold still. Their energies and forces, of which VASP can warn, aren't used.", "search": "Paths were searched with the potential PET-MAD (PET-MAD-S 1.6, learned from r²SCAN without spin), with D3(BJ) added. From 18 choices of reacting atoms it relaxed 224 poses with the bonds half made, tried to climb from 32 of them to saddles, and drove the bonds from 20 other starts, and found 43 paths, repeats included. The choices were of these sorts: at an NH₂ bonded to one Si, with that group's own hydrogen; at an NH bonded to two Si, with that group's own hydrogen; at an NH₂ bonded to one Si, with the proton of a neighbour, an NH bonded to two Si; at an NH bonded to two Si, with the proton of a neighbour, an NH₂ bonded to one Si; at an NH bonded to two Si, with that group's own hydrogen, from a start that also touches an NH₂ bonded to one Si; at an NH₂ bonded to one Si, with that group's own hydrogen, from a start that also touches an NH bonded to two Si; at an NH₂ bonded to one Si, with that group's own hydrogen, from a start that also touches an NH₂ bonded to one Si. A second learned potential made 188 further searches for saddles and relaxed 200 poses of the adsorbed gas. 8 of the lowest paths were then tried in DFT. The record gives one that runs downhill from the gas if there is one, and otherwise the lowest, preferring those without side reactions. Each saddle has a negative curvature in DFT, and was followed down on both sides. A lower path, or another reaction altogether, may exist. Any barrier between the gas and the path's start wasn't searched for in DFT.", "clusters": "A value “on a cluster” is the slab's in HSE06-D3(BJ), plus the named method's less HSE06-D3(BJ)'s on C14H29MgN3Si3, which is cut from each structure around the reacting atoms, with H on its 7 cut bonds. A gas is its own cluster. Those runs are PySCF's, all-electron and scalar-relativistic (X2C), with density fitting and no counterpoise correction. The functionals are in x2c-TZVPPall with added diffuse functions, and the VV10 and rVV10 terms are evaluated on densities that were converged without them. Whatever the cluster leaves out, such as most of a molecule's binding by dispersion, stays the hybrid's. As a test of the cut, the change from r²SCAN+rVV10 to HSE06-D3(BJ) in the barrier differs by 0.03 eV between cluster and slab, or 2% of that value. In six other cases, ωB97M-V's values on a cluster lay a mean 0.07 eV (6%) from its values on the whole slab in our DFT code, mostly binding more, and 0.19 eV (25%) for one adsorption.", "zero_point_terms": "They are harmonic, from the vibrations of 17 atoms at and around the reacting bonds, with all the others held. Each is for r²SCAN+rVV10's own states, and needn't suit a method whose value is between others. None is given for a value whose free molecule isn't wholly among those atoms. DFT's are from central differences of 0.03 Å, which soften the turning of an X–H, so that a free H₂'s or HF's reads up to about 200i cm⁻¹. "}, "known_errors": ["This sort of step missed our check against measurements. Against 4 measured apparent activation energies, of silanes with silica's OH and of water with Al–CH₃, with zero-point terms added, r²SCAN+rVV10 was off by 0.27 eV on average (31% of their mean size), and too low in 2. On the same structures the error was 0.26 eV (30%) in HSE06-D3(BJ), 0.28 eV (33%) in rev-vdW-DF2, 0.48 eV (56%) in RPBE. Of 5 differences over 0.3 eV between those cases, r²SCAN+rVV10 had the right sign in 3, and was off by 0.45 eV (55%) on average. One reference was measured in supercritical CO₂, and one is our slope through two measured rates. No barrier of a metal precursor, or on a nitride, was checked. As a rough test of energies, one molecule's ligand exchanges in r²SCAN+rVV10 released this share of a whole cycle's measured heat, which includes the film's condensation: 72% for Al₂O₃. These checks, and any counts of repeated searches, are from calculations in our DFT code, another code. On our DFT code's structures for 81 cases, VASP's barriers and energies differed from that code's by a mean 0.016 eV in r²SCAN+rVV10 (1.4% of their mean size), by 0.009 eV or less in HSE06-D3(BJ) and RPBE (under 1%), and by 0.031 eV in rev-vdW-DF2 (3%). In the 38 quickest of 64 cases that were repeated whole, r²SCAN+rVV10's values differed by a median 0.013 eV (1%). But three of those searches ended with another path or site, and had values up to fourfold, or 1.5 eV, apart.", "In 97 random steps of this kind, searched with one potential, a second search with twice the tries found a path more than 0.1 eV lower, or one with no barrier, in 16, where barriers averaged 0.9 eV. Three slower ones hadn't ended, and neither search can find a mechanism that wasn't among its routes.", "In our DFT code, a finer k-mesh moved barriers and reaction energies by under 0.01 eV on average (under 1%), and by 0.17 eV at most.", "Energies are electronic ones, extrapolated to no smearing, with no zero-point, thermal or entropy terms and no spin–orbit coupling. They hold for this slab and coverage, and the slab's size wasn't varied for this case."], "doubts": ["Some of these results are doubtful; see the notes after them."], "reacting_bonds": {"site_and_mechanism": "at an NH₂ bonded to one Si, with that group's own hydrogen", "bonds_to_form": ["H137–C161", "Mg160–N134"], "bonds_to_break": ["N134–H137"], "bonds_free_to_break_or_stay": ["Mg160–C161", "Mg160–C162", "Mg160–C165", "Mg160–C166", "Mg160–C167"]}, "outcome": "One saddle was found on the path.", "values": [{"quantity": "barrier", "definition": "The energy of the saddle less that of the adsorbed complex. The path itself starts 0.11 eV above the latter, and no barrier between those two was calculated.", "eV": {"r²SCAN+rVV10": 1.25, "HSE06-D3(BJ)": 1.36, "rev-vdW-DF2": 1.2, "RPBE": 1.48, "ωB97M-V on a cluster": 1.43}, "agreement": "The slab's 3 methods with dispersion span 0.16 eV, or 13% of r²SCAN+rVV10's value.", "zero_point_term_to_add_eV": {"r²SCAN+rVV10": -0.12}}, {"quantity": "saddle's energy from the gas", "definition": "The energy of the saddle less that of the reactants apart. It's negative where the saddle lies below the gas's level.", "eV": {"r²SCAN+rVV10": 0.43, "HSE06-D3(BJ)": 0.43, "rev-vdW-DF2": 0.49, "RPBE": 2.17, "ωB97M-V on a cluster": 0.55}, "agreement": "The slab's 3 methods with dispersion agree on the sign, and span 0.06 eV, or 14% of r²SCAN+rVV10's value. RPBE, without dispersion, has the same sign as r²SCAN+rVV10."}, {"quantity": "reverse barrier", "definition": "The energy of the saddle less that of the path's end.", "eV": {"r²SCAN+rVV10": 0.36, "HSE06-D3(BJ)": 0.5, "rev-vdW-DF2": 0.43, "RPBE": 0.75, "ωB97M-V on a cluster": 0.62}, "agreement": "The slab's 3 methods with dispersion span 0.14 eV, or 39% of r²SCAN+rVV10's value.", "zero_point_term_to_add_eV": {"r²SCAN+rVV10": -0.1}}, {"quantity": "largest rise", "definition": "Each method's own largest rise from one state to a later one, between the reactants and the products, among the states that it calculated. In r²SCAN+rVV10 it's from the adsorbed complex to the saddle.", "eV": {"r²SCAN+rVV10": 1.25, "HSE06-D3(BJ)": 1.36, "rev-vdW-DF2": 1.2, "RPBE": 2.17, "ωB97M-V on a cluster": 1.43}, "agreement": "The slab's 3 methods with dispersion span 0.16 eV, or 13% of r²SCAN+rVV10's value.", "zero_point_term_to_add_eV": {"r²SCAN+rVV10": -0.12}}, {"quantity": "adsorption energy", "definition": "The energy of the adsorbed complex less that of the reactants apart. It's negative where the gas binds, before it reacts. In that state a ligand has slipped on its centre (Mg160–C162, Mg160–C165 and Mg160–C166 parted). Only places near the reacting sites were searched.", "eV": {"r²SCAN+rVV10": -0.82, "HSE06-D3(BJ)": -0.93, "rev-vdW-DF2": -0.71, "RPBE": 0.7, "ωB97M-V on a cluster": -0.88}, "agreement": "The slab's 3 methods with dispersion agree on the sign, and span 0.22 eV, or 27% of r²SCAN+rVV10's value. RPBE, without dispersion, has the opposite sign to r²SCAN+rVV10."}, {"quantity": "reaction energy", "definition": "The energy of the products apart less that of the reactants apart. It's negative where the step releases energy. The surface after was relaxed from this path's end, and may not be in its lowest form.", "eV": {"r²SCAN+rVV10": 0.04, "HSE06-D3(BJ)": -0.1, "rev-vdW-DF2": 0.0, "RPBE": 0.42, "ωB97M-V on a cluster": -0.11}, "agreement": "The slab's 3 methods with dispersion disagree on the sign, and span 0.14 eV. RPBE, without dispersion, has the same sign as r²SCAN+rVV10. ωB97M-V on a cluster has the opposite sign to r²SCAN+rVV10."}, {"quantity": "reaction energy to the lowest product found", "definition": "The same equation's energy, to the lowest product of a separate search over sites and conformers, which a learned potential proposed and DFT relaxed. No path to that product was calculated. This case's series take this value. Its route or site, before it relaxed: at an NH bonded to two Si, with the proton of a neighbour, an NH₂ bonded to one Si. In it N97 is bonded to Si86, Si70 and Mg160; H130 is bonded to N152; N152 is bonded to H130, H158, Si92 and Mg160; Mg160 is bonded to N97, N152, C182, N144 and C183.", "eV": {"r²SCAN+rVV10": -0.36, "HSE06-D3(BJ)": -0.56, "rev-vdW-DF2": -0.39, "RPBE": 0.3}, "agreement": "The slab's 3 methods with dispersion agree on the sign, and span 0.20 eV, or 56% of r²SCAN+rVV10's value. RPBE, without dispersion, has the opposite sign to r²SCAN+rVV10."}, {"quantity": "reaction energy before anything leaves", "definition": "The energy of the path's end less that of the reactants apart.", "eV": {"r²SCAN+rVV10": 0.07, "HSE06-D3(BJ)": -0.07, "rev-vdW-DF2": 0.06, "RPBE": 1.42, "ωB97M-V on a cluster": -0.06}, "agreement": "The slab's 3 methods with dispersion disagree on the sign, and span 0.14 eV. RPBE, without dispersion, has the same sign as r²SCAN+rVV10. ωB97M-V on a cluster has the opposite sign to r²SCAN+rVV10."}, {"quantity": "desorption energy of what leaves", "definition": "The energy of the products apart less that of the path's end. It includes the surface's relaxation afterwards, and no barrier to it was searched for.", "eV": {"r²SCAN+rVV10": -0.02, "HSE06-D3(BJ)": -0.03, "rev-vdW-DF2": -0.06, "RPBE": -1.0, "ωB97M-V on a cluster": -0.05}, "agreement": "The slab's 3 methods with dispersion agree on the sign, and span 0.04 eV."}], "rate_constants": {"about": "log₁₀ of rates in s⁻¹ over one saddle at one site, by harmonic transition-state theory. Each takes its method's energies, and r²SCAN+rVV10's quantum vibrations of the atoms that the zero-point terms cover, with those under 50 cm⁻¹ raised to that. The spread is that of the methods with dispersion. It isn't the whole error, since tunnelling, other paths, anharmonic motion and the other atoms' entropy are left out. None is given where a barrier is too low for the theory, or from a molecule that the method binds by under 3kT. They haven't been checked against measurements, and aren't rates of growth or etching.", "tables": [{"of": "From the adsorbed complex over the saddle. The molecule can desorb instead, so this doesn't rank gases by how readily they react.", "rates": [{"celsius": 100, "log10_per_second": {"r²SCAN+rVV10": -2.8, "HSE06-D3(BJ)": -4.4, "rev-vdW-DF2": -2.3, "RPBE": null, "ωB97M-V on a cluster": -5.4}, "spread_in_decades": 3.1}, {"celsius": 200, "log10_per_second": {"r²SCAN+rVV10": 0.4, "HSE06-D3(BJ)": -0.8, "rev-vdW-DF2": 0.8, "RPBE": null, "ωB97M-V on a cluster": -1.6}, "spread_in_decades": 2.4}, {"celsius": 300, "log10_per_second": {"r²SCAN+rVV10": 2.5, "HSE06-D3(BJ)": 1.5, "rev-vdW-DF2": 2.9, "RPBE": null, "ωB97M-V on a cluster": 0.9}, "spread_in_decades": 2.0}, {"celsius": 400, "log10_per_second": {"r²SCAN+rVV10": 4.0, "HSE06-D3(BJ)": 3.1, "rev-vdW-DF2": 4.3, "RPBE": null, "ωB97M-V on a cluster": 2.6}, "spread_in_decades": 1.7}]}]}, "notes": ["HSE06-D3(BJ)'s exact exchange is on VASP's coarser grid (PRECFOCK = Fast). "], "states": {"about": "All of these are r²SCAN+rVV10's, unless a key names another method. An atom's number is its place in the cell, and a bonded neighbour is any atom within about 1.3 times the sum of the covalent radii, which at a saddle can be a mere contact. Energies count from the surface before the step, with any arriving gas far away. An imaginary wavenumber is from DFT's curvature along a direction that the optimiser's model gave, so its size is roughly a lower limit. Stiff vibrations are the harmonic ones above 1300 cm⁻¹, of the atoms around the reacting bonds alone. A slab's gap and edges are those of the whole thin slab at its k-points, surface states and underside included, so they aren't the material's own. Where a molecule has no bound empty level, its LUMO is a state of its box. The dipole is the whole cell's, and is positive where its positive end is on top. Bader's charges are from VASP's smooth valence density, in basins that critic2 found, and in tests lay up to 0.23 e from those of our DFT code (about 6% of Si's, and 10% of H's). Bader's charges are left out where their basins were doubtful, and on a slab with covalent bonds between like atoms, where their signs can mislead. Hirshfeld's are on another scale, and are usually several times smaller. ", "in_order": [{"state": "the surface before the step", "is": "a minimum", "lengths_Å": {"N134–H137": 1.01}, "stiff_vibrations_per_cm": [1526, 3502, 3602], "bonded_neighbours_Å": {"N134": "H140 1.01, H137 1.01, Si86 1.73", "H137": "N134 1.01"}, "bader_charges_e": {"N134": -1.65, "H137": 0.41}, "hirshfeld_charges_e": {"N134": -0.29, "H137": 0.1}, "gap_eV": {"r²SCAN+rVV10": 3.7, "HSE06-D3(BJ)": 4.14}, "band_edges_from_the_vacuum_eV": {"r²SCAN+rVV10": {"highest_filled": -4.24, "lowest_empty": -0.54}, "HSE06-D3(BJ)": {"highest_filled": -4.87, "lowest_empty": -0.73}}, "dipole_e_Å": 0.75}, {"state": "the arriving gas", "is": "a molecule of MgC₁₄H₁₈", "lengths_Å": {"Mg160–C161": 2.32, "Mg160–C162": 2.33, "Mg160–C165": 2.31, "Mg160–C166": 2.31, "Mg160–C167": 2.31}, "bonded_neighbours_Å": {"Mg160": "10 C at 2.31 to 2.33", "C161": "H168 1.08, C167 1.42, C162 1.42, Mg160 2.32", "C162": "C161 1.42, C165 1.42, C163 1.50, Mg160 2.33", "C165": "H174 1.08, C166 1.42, C162 1.42, Mg160 2.31", "C166": "H175 1.08, C167 1.42, C165 1.42, Mg160 2.31", "C167": "H176 1.08, C166 1.42, C161 1.42, Mg160 2.31"}, "hirshfeld_charges_e": {"Mg160": 0.46, "C161": -0.1, "C162": -0.04, "C165": -0.1, "C166": -0.1, "C167": -0.1}, "homo_lumo_gap_eV": {"r²SCAN+rVV10": 4.95, "HSE06-D3(BJ)": 5.12}}, {"state": "the adsorbed complex", "is": "a minimum off the path, the lowest that was found with the gas whole, which may lie at another site", "energy_eV": -0.82, "lengths_Å": {"Mg160–C161": 2.3, "Mg160–C162": 3.0, "Mg160–C165": 3.3, "Mg160–C166": 2.92, "Mg160–C167": 2.25, "Mg160–N134": 2.16, "Mg160–H140": 2.5}, "bonded_neighbours_Å": {"N134": "H140 1.02, H137 1.03, Si86 1.77, Mg160 2.16", "H140": "N134 1.02", "Mg160": "N134 2.16, C167 2.25, C161 2.30, C177 2.32, C183 2.36, C178 2.36, C181 2.41, C182 2.42", "C161": "H168 1.08, C162 1.41, C167 1.45, Mg160 2.30", "C162": "C165 1.41, C161 1.41, C163 1.50", "C165": "H174 1.08, C166 1.40, C162 1.41", "C166": "H175 1.08, C165 1.40, C167 1.41", "C167": "H176 1.09, C166 1.41, C161 1.45, Mg160 2.25"}, "hirshfeld_charges_e": {"N134": -0.27, "H140": 0.1, "Mg160": 0.45, "C161": -0.12, "C162": -0.03, "C165": -0.1, "C166": -0.09, "C167": -0.13}, "gap_eV": {"r²SCAN+rVV10": 3.56, "HSE06-D3(BJ)": 3.97}, "dipole_e_Å": -0.2}, {"state": "the path's start", "is": "a minimum", "energy_eV": -0.71, "lengths_Å": {"H137–C161": 2.72, "Mg160–N134": 2.24, "N134–H137": 1.02, "Mg160–C161": 2.43, "Mg160–C162": 2.45, "Mg160–C165": 2.43, "Mg160–C166": 2.39, "Mg160–C167": 2.38}}, {"state": "the saddle", "is": "a saddle", "energy_eV": 0.43, "lengths_Å": {"H137–C161": 1.26, "Mg160–N134": 2.04, "N134–H137": 1.59, "Mg160–C161": 2.82, "Mg160–C162": 2.83, "Mg160–C165": 2.57, "Mg160–C166": 2.46, "Mg160–C167": 2.68}, "angles_deg": {"N134–H137–C161": 162, "Mg160–C161–H137": 51, "H137–N134–Mg160": 75, "C161–Mg160–N134": 69, "C162–Mg160–N134": 90, "C165–Mg160–N134": 118, "C166–Mg160–N134": 114, "C167–Mg160–N134": 84}, "imaginary_wavenumber_per_cm": 563, "bonded_neighbours_Å": {"N134": "H140 1.03, Si86 1.73, Mg160 2.04", "H137": "C161 1.26", "Mg160": "N134 2.04, 8 C at 2.28 to 2.68", "C161": "H168 1.09, H137 1.26, C162 1.46, C167 1.46", "C162": "C165 1.38, C161 1.46, C163 1.49", "C165": "H174 1.08, C162 1.38, C166 1.45, Mg160 2.57", "C166": "H175 1.08, C167 1.37, C165 1.45, Mg160 2.46", "C167": "H176 1.08, C166 1.37, C161 1.46, Mg160 2.68"}, "hirshfeld_charges_e": {"N134": -0.36, "H137": 0.05, "Mg160": 0.48, "C161": -0.09, "C162": 0.01, "C165": -0.07, "C166": -0.07, "C167": -0.04}, "gap_eV": {"r²SCAN+rVV10": 3.04, "HSE06-D3(BJ)": 3.95}, "dipole_e_Å": 0.61}, {"state": "the path's end", "is": "a minimum", "energy_eV": 0.07, "lengths_Å": {"H137–C161": 1.1, "Mg160–N134": 1.93, "N134–H137": 2.75, "Mg160–C161": 3.12, "Mg160–C162": 4.02, "Mg160–C165": 4.07, "Mg160–C166": 3.25, "Mg160–C167": 2.51}, "bonded_neighbours_Å": {"N134": "H140 1.02, Si86 1.69, Mg160 1.93", "H137": "C161 1.10", "Mg160": "N134 1.93, C183 2.32, C177 2.33, C182 2.33, C181 2.34, C178 2.35, C167 2.51", "C161": "H137 1.10, H168 1.10, C162 1.49, C167 1.50", "C162": "C165 1.36, C163 1.49, C161 1.49", "C165": "H174 1.08, C162 1.36, C166 1.45", "C166": "H175 1.08, C167 1.36, C165 1.45", "C167": "H176 1.09, C166 1.36, C161 1.50, Mg160 2.51"}, "hirshfeld_charges_e": {"N134": -0.43, "H137": 0.05, "Mg160": 0.48, "C161": -0.06, "C162": 0.03, "C165": -0.06, "C166": -0.02, "C167": -0.06}, "gap_eV": {"r²SCAN+rVV10": 2.13, "HSE06-D3(BJ)": 3.11}, "dipole_e_Å": 0.84}, {"state": "the surface after the step", "is": "a minimum", "lengths_Å": {"Mg160–N134": 2.01}, "stiff_vibrations_per_cm": [3578], "bonded_neighbours_Å": {"N134": "H140 1.01, Si86 1.68, Mg160 2.01", "Mg160": "N134 2.01, N143 2.28, N95 2.61, C182 2.37, C181 2.39, C183 2.39, C177 2.39, C178 2.42"}, "bader_charges_e": {"N134": -1.92, "Mg160": 1.65}, "hirshfeld_charges_e": {"N134": -0.41, "Mg160": 0.45}, "gap_eV": {"r²SCAN+rVV10": 3.82, "HSE06-D3(BJ)": 4.24}, "band_edges_from_the_vacuum_eV": {"r²SCAN+rVV10": {"highest_filled": -4.96, "lowest_empty": -1.13}, "HSE06-D3(BJ)": {"highest_filled": -5.42, "lowest_empty": -1.18}}, "dipole_e_Å": 0.16, "other_bonds_since_the_reactants": "N95–Mg160 and N143–Mg160 formed"}, {"state": "the leaving gas", "is": "a molecule of C₇H₁₀", "lengths_Å": {"H137–C161": 1.1}, "bonded_neighbours_Å": {"H137": "C161 1.10", "C161": "H168 1.10, H137 1.10, C167 1.50, C162 1.50", "C162": "C165 1.35, C163 1.49, C161 1.50", "C165": "H174 1.08, C162 1.35, C166 1.46", "C166": "H175 1.08, C167 1.35, C165 1.46", "C167": "H176 1.08, C166 1.35, C161 1.50"}, "hirshfeld_charges_e": {"H137": 0.05, "C161": -0.07, "C162": 0.0, "C165": -0.07, "C166": -0.06, "C167": -0.06}, "homo_lumo_gap_eV": {"r²SCAN+rVV10": 3.96, "HSE06-D3(BJ)": 4.77}}]}, "structures": {"about": "Positions in Å of the reacting groups and the atoms that hold them, with the vacuum along +z. The slab is periodic in its plane, so two bonded atoms may be printed a cell apart. The minima and saddles are r²SCAN+rVV10's.", "the path's start": "Si86 1.50 9.83 13.03; N134 1.76 8.88 14.51; H137 0.80 8.66 14.78; H140 2.10 7.95 14.21; Mg160 2.39 9.10 16.65; C161 0.45 10.56 16.70; C162 0.26 9.61 17.74; C163 -0.87 8.63 17.84; C164 -2.23 9.32 17.99; C165 1.29 9.82 18.69; C166 2.12 10.86 18.24; C167 1.61 11.32 17.00; H168 -0.19 10.68 15.84; H169 -0.70 7.96 18.69; H170 -0.90 7.98 16.95; H171 -3.05 8.58 18.04; H172 -2.26 9.92 18.90; H173 -2.43 9.99 17.15; H174 1.42 9.26 19.61; H175 3.00 11.25 18.75; H176 2.02 12.14 16.42; C177 3.95 8.00 18.32; C178 2.99 7.03 17.96; C179 2.06 6.31 18.89; C180 1.10 5.36 18.19; C181 3.10 6.83 16.56; C182 4.15 7.66 16.06; C183 4.66 8.39 17.16; H184 4.10 8.40 19.31; H185 2.66 5.74 19.61; H186 1.49 7.03 19.49; H187 1.64 4.59 17.63; H188 0.46 5.90 17.48; H189 0.44 4.86 18.91; H190 2.50 6.16 15.96; H191 4.51 7.68 15.05; H192 5.47 9.11 17.12", "the saddle": "Si86 1.51 9.80 13.09; N134 1.85 8.98 14.57; H137 0.82 9.77 15.50; H140 1.57 8.00 14.40; Mg160 2.64 8.86 16.45; C161 0.35 10.51 16.41; C162 0.14 9.60 17.55; C163 -1.02 8.68 17.70; C164 -2.36 9.42 17.82; C165 1.21 9.73 18.40; C166 2.09 10.77 17.91; C167 1.54 11.28 16.75; H168 -0.49 10.97 15.89; H169 -0.86 8.05 18.58; H170 -1.07 8.00 16.84; H171 -3.19 8.72 17.92; H172 -2.36 10.06 18.71; H173 -2.54 10.05 16.95; H174 1.36 9.17 19.31; H175 3.00 11.10 18.39; H176 1.99 12.04 16.13; C177 3.98 8.10 18.39; C178 3.09 7.04 18.07; C179 2.12 6.37 18.99; C180 1.05 5.55 18.28; C181 3.36 6.66 16.73; C182 4.42 7.46 16.23; C183 4.79 8.37 17.26; H184 4.02 8.62 19.34; H185 2.67 5.72 19.68; H186 1.63 7.12 19.64; H187 1.51 4.71 17.74; H188 0.50 6.15 17.56; H189 0.34 5.13 18.99; H190 2.84 5.90 16.17; H191 4.85 7.41 15.24; H192 5.58 9.11 17.20", "the path's end": "Si86 1.53 9.79 13.08; N134 2.01 8.93 14.46; H137 -0.10 9.43 16.14; H140 1.85 7.94 14.26; Mg160 2.63 9.00 16.29; C161 -0.12 10.42 16.62; C162 -0.74 10.40 17.97; C163 -2.11 9.87 18.22; C164 -3.19 10.63 17.43; C165 0.14 10.92 18.86; C166 1.35 11.31 18.16; C167 1.24 11.01 16.85; H168 -0.68 11.04 15.90; H169 -2.33 9.91 19.29; H170 -2.15 8.81 17.93; H171 -4.18 10.22 17.64; H172 -3.20 11.69 17.71; H173 -3.02 10.56 16.35; H174 -0.03 11.04 19.93; H175 2.20 11.79 18.64; H176 1.90 11.31 16.04; C177 3.54 8.70 18.41; C178 2.66 7.61 18.18; C179 1.45 7.27 19.00; C180 0.31 6.65 18.20; C181 3.19 6.87 17.09; C182 4.38 7.50 16.65; C183 4.60 8.64 17.47; H184 3.42 9.44 19.20; H185 1.73 6.57 19.80; H186 1.09 8.17 19.51; H187 0.61 5.71 17.74; H188 -0.01 7.32 17.38; H189 -0.56 6.45 18.83; H190 2.75 6.00 16.64; H191 4.98 7.20 15.80; H192 5.43 9.33 17.40"}, "notes_on_the_results": {"doubts": ["What leaves is still bonded at the path's end (Mg160–C167), yet its leaving costs little or nothing. The surface's rearrangement afterwards probably hides that cost, so the desorption energy and the largest rise may be far too low."]}, "run_times": ["search for the step's paths with the learned potential PET-MAD and D3(BJ) (192 atoms): 13,188 s on 16 vCPUs (AMD EPYC).", "first guesses at the step's saddles with the learned potential PET-MAD and D3(BJ) (192 atoms): 1,439 s on 16 vCPUs (AMD EPYC).", "searches for saddles and their ends with a learned potential, and not DFT, 3 runs (192 atoms): 42 to 431 s each on one shared H100.", "relaxations with a learned potential, and not DFT, 2 runs (175 to 192 atoms): 32 to 85 s each on one shared H100.", "checks of the proposed structures with the learned potential PET-MAD and D3(BJ), 2 runs (192 atoms): 124 to 1,269 s each on 8 vCPUs (AMD EPYC).", "search for the lowest product with the learned potential PET-MAD and D3(BJ) (192 atoms): 1,270 s on 16 vCPUs (AMD EPYC).", "single points of a molecule or a capped cluster in HSE06-D3(BJ), ωB97M-V, r²SCAN+rVV10, in a triple-zeta basis, in PySCF, 2 runs (17 atoms): 82 to 90 s each on 8 vCPUs (Intel Xeon).", "single points of a molecule or a capped cluster in HSE06-D3(BJ), ωB97M-V, r²SCAN+rVV10, in a triple-zeta basis, in PySCF, 2 runs (33 atoms): 250 to 264 s each on 16 vCPUs (AMD EPYC).", "single points of a molecule or a capped cluster in HSE06-D3(BJ), ωB97M-V, r²SCAN+rVV10, in a triple-zeta basis, in PySCF, 3 runs (50 atoms): 520 to 590 s each on 32 vCPUs (AMD EPYC, Intel Xeon)."]}